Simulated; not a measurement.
{"formula": "Sc4CSb2", "space_group": "I4/mmm", "property": "magnetic moments under pressure", "method": {"name": "r²SCAN, from cells of slightly less and more volume with the shape and atoms relaxed, at 0 K", "program": "dft", "known_error": "In our tests of r²SCAN on three strongly magnetic metals, the net moment's fall with pressure was within 12% of the measured one in two of them, but three times too small in YFe₂, and in 29 crystals whose d ln m/d ln V was 1 or more, another meta-GGA found no magnetic order in half, and typically differed by a factor of two in the rest."}, "notes": ["The values leave out spin–orbit coupling."], "caution": "The crystal's structure or ground state is in some doubt; see the notes after the results.", "values": {"log_moment_slope_with_log_volume": -0.16, "hydrostatic_bulk_modulus_GPa": 83.3}, "structure": {"cell": {"a": 4.441, "c": 14.855}, "sites": [["Sc", "4c", 0, 0.5, 0], ["Sc", "4e", 0, 0, 0.1542], ["C", "2a", 0, 0, 0], ["Sb", "4e", 0, 0, 0.3555]], "relaxed_in": "r²SCAN", "starting_structure": "a calculated one from the Open Quantum Materials Database"}, "ground_state": {"method": "r²SCAN", "program": "dft", "energy_above_hull_meV_per_atom": 0, "magnetic_order": "ferromagnetic", "kind_of_order_is_decided_in_this_method": false}, "notes_on_the_results": {"notes": ["With 2% less and more volume (steps of 0.02 in ln V), and the shape and atoms relaxed, in the same magnetic order, the pressure changes by +1.74 and −1.59 GPa, which is a bulk modulus of 83.3 GPa. Each 1% of volume changes a by 0.35% and c by 0.30%.", "The integral of the spin density's size, which is 0.21 μB per atom, changes by +0.29% when squeezed and by −0.35% when stretched, so d ln m/d ln V is −0.16. The net moment changes by +0.008 and −0.009 μB per formula unit.", "The remaining notes are on the crystal's structure and ground state.", "The magnetic order is undecided, since the lowest states are too close to rank with confidence. DFT often gives a metal weak moments that the real one lacks, so this one's may not be real."]}, "run_times": {"this_property": ["r²SCAN relaxation in a fixed cell, 5 runs (7 atoms, 800 k-points, spin-polarised): from 18 s (3 steps) to 25 s (4 steps) on 16 vCPUs (AMD EPYC), summing to 1.7 min."]}}